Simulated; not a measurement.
{"formula": "SrCrAsO6", "space_group": "P312", "property": "refractive index and optical absorption", "method": {"name": "r²SCAN+U by independent particles, moved to HSE06's gap, without excitons, local fields, phonons or spin–orbit coupling", "program": "dft", "known_error": "We have no test on magnets, and in our tests on 54 other crystals with direct gaps over 1.2 eV, it missed the refractive index measured below the gap by 3% on average."}, "notes": ["The onsets share the error of HSE06's gap. In our tests on 44 magnetic insulators of 3d metals, HSE06 missed the measured gap, mostly an edge of absorption, by 0.7 eV on average, and was usually too wide.", "Coordinates of k are in the reciprocal axes of the conventional cell.", "The remaining notes are on the crystal's structure and ground state.", "r²SCAN+U can choose the wrong magnetic order, or give one to a crystal that really has none."], "caution": "Some of these results are doubtful; see the notes after them.", "structure": {"cell": {"a": 4.93, "c": 5.366}, "sites": [["Sr", "1a", 0, 0, 0], ["Cr", "1d", "1/3", "2/3", 0.5], ["As", "1f", "2/3", "1/3", 0.5], ["O", "6l", 0.3971, 0.0044, 0.6956]], "relaxed_in": "r²SCAN+U (U = 1 eV on Cr)", "starting_structure": "a calculated one from the Alexandria database"}, "values": {"refractive_index_at_long_wavelengths": 2.16, "electronic_permittivity": 4.65, "refractive_index_at_589_nm": 2.38, "refractive_index_at_589_nm_by_polarisation": {"across c": 2.49, "along c": 2.14}, "birefringence_at_long_wavelengths": 0.179, "birefringence_at_589_nm": 0.35, "abbe_number": null, "onset_of_direct_absorption_at_1_per_μm_eV": 2.2, "onset_above_band_gap_eV": 0.02, "onset_of_direct_absorption_at_10_per_μm_eV": 3.27, "direct_absorption_at_589_nm_per_μm": 0, "efficiency_of_an_ideal_solar_cell_0.5_μm_thick_by_direct_absorption_percent": 18.0}, "ground_state": {"method": "r²SCAN+U", "program": "dft", "energy_above_hull_meV_per_atom": 113, "magnetic_order": "ferromagnetic", "kind_of_order_is_decided_in_this_method": false}, "notes_on_the_results": {"notes": ["Every transition is moved up by 1.44 eV, which makes the least direct gap 2.19 eV, as in HSE06. That is also its band gap, to within 0.02 eV.", "The transition across r²SCAN+U's least direct gap, at a point near k = (0.33, 0.33, 0.31), is weak: its Kane energy 2|p|²/m is 0.08 eV, as a mean over polarisations (0.12 across c and 0.00 along c). No transition at that point up to 3.0 eV higher has a mean Kane energy of 1 eV.", "Some polarisation reaches 1 per μm at 2.19 eV, and at 3.21 eV all of them do, a spread of 1.02 eV. By axis, it is first reached at 2.19 eV across c and 3.21 eV along c. In between, the strongest absorption falls back to 2.0 per μm, at 3.14 eV.", "Up to 9 eV, the mean ε₂, smoothed, has 7 peaks, of which the lowest in energy and the most prominent are 1.4 at 2.6 eV, 4.1 at 3.5 eV, 3.5 at 4.5 eV and 4.6 at 6.7 eV.", "The mean index rises by 0.1430 from 656 to 486 nm, for an Abbe number of 9.7, which doesn't count, since the crystal absorbs at or near those wavelengths.", "Sunlight (AM1.5G) offers 11.0 mA/cm² above the band gap of 2.18 eV, of which a film 500 nm thick on a mirror, with no reflection at its front, absorbs 10.4. With only the radiative loss of a perfect absorber with that gap, a film's efficiency would be 18.0%. That is as uncertain as the absorption near the edge.", "The shift exceeds the gap that it corrects, so the strength of the absorption near the edge is uncertain. Where that absorption is strong, the index is uncertain too, even at long wavelengths. In a magnet one shift for all transitions is crude, and those within an ion's own shell, which colour many such crystals, are missing.", "The remaining notes are on the crystal's structure and ground state.", "The magnetic order is undecided, since the lowest states are too close to rank with confidence.", "The gap depends on the order: in r²SCAN+U and on the same k-points, another state, with opposed spins and no net moment, has a gap that is 0.22 eV wider.", "In our tests on oxides of tetravalent or pentavalent Cr, so narrow a gap in r²SCAN with a U was typically a quarter of HSE06's. So it may be several times too narrow, though the only one that we could set against measurement was too wide."]}, "run_times": {"this_property": ["HSE06 single point with band energies (9 atoms, 81 k-points, bands at 6 k-points, spin-polarised): 39 s on 16 vCPUs (AMD EPYC).", "r²SCAN+U single point with independent-particle optics, 2 runs (9 atoms, 8×8×8 k-mesh, spin-polarised): 87 s (1 k-point for the optics, 22 empty bands) and 8.9 min (36 empty bands) on 4 vCPUs (AMD EPYC).", "Together these used 52 vCPU-minutes."]}}